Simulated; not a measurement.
{"formula": "NbMnRuSn", "space_group": "F-43m", "property": "Mössbauer parameters", "of": {"nucleus": "119Sn"}, "method": {"name": "r²SCAN", "program": "dft", "known_error": "In our tests its isomer shifts missed 27 measured ones by 0.12 mm/s on average, and its splittings were typically a quarter off, and too large for tin(II)."}, "notes": ["The parameters are for atoms at rest. Velocities are for the γ ray of 23.87 keV. The splitting has the sign of eQVzz, for the excited level's tabulated quadrupole moment Q of −132 mb (Stone, IAEA, INDC(NDS)-0833, 2021).", "The hyperfine field rests on the calculated magnetic order, leaves out its orbital and dipolar parts, and isn't given as a value. At Sb in Pd₂MnSb it was 15% too large (Phys. Rev. C 13, OSTI 7362589).", "The isomer shift is against CaSnO₃ or SnO₂, from the density at the nucleus by a straight line that is fitted to the measured shifts of 27 sites. How well it ranks similar crystals hasn't been tested.", "Spin–orbit coupling is left out, which can move the gradients at and beside Sn. In our tests it moved some heavy elements' by next to nothing, and Bi's in Bi₂Se₃ by over half.", "The gradients are those of the magnetic state, whose order, uneven filling of the orbitals or slight distortion can give a site a gradient or an asymmetry that the structure's symmetry forbids.", "The remaining notes are on the crystal's structure and ground state.", "r²SCAN can give a metal moments that are too large, or that the real one lacks, and can choose the wrong order."], "caution": "The crystal's structure or ground state is in some doubt; see the notes after the results.", "structure": {"cell": {"a": 6.374}, "sites": [["Nb", "4a", 0, 0, 0], ["Mn", "4c", 0.25, 0.25, 0.25], ["Ru", "4d", 0.75, 0.75, 0.75], ["Sn", "4b", 0.5, 0.5, 0.5]], "relaxed_in": "r²SCAN", "starting_structure": "a calculated one from the Open Quantum Materials Database"}, "values": {"sites": {"Sn": {"isomer_shift_mm_per_s": 1.21, "quadrupole_splitting_mm_per_s": 0.01, "Vzz_1e21_V_per_m2": -0.16, "asymmetry": 0, "Vzz_axis": "along ⟨100⟩", "contact_hyperfine_field_T": null}}}, "ground_state": {"method": "r²SCAN", "program": "dft", "energy_above_hull_meV_per_atom": 83, "magnetic_order": "antiferromagnetic"}, "notes_on_the_results": {"notes": ["At Sn the calculation gives a contact hyperfine field of zero.", "By Löwdin's projections, Sn's valence shell holds 1.26 s and 3.12 p electrons, of which the p orbital along the axis of Vzz holds 1.04 electrons, and the two across it 1.04 each on average. These counts move charge from anions to cations, so they compare only between sites with like neighbours, and to about 0.03 electron. In our tests an imbalance of under 0.2 electron followed the gradient poorly. In a few test crystals an s electron was worth about +3.6 mm/s of shift, and a p electron −0.4.", "The structure's symmetry would allow no gradient at Sn, but the magnetic order, or a distortion too slight to be shown, breaks that symmetry.", "The remaining notes are on the crystal's structure and ground state.", "In its magnetic order, a distortion strains the crystal by up to 0.4%, which is averaged out in the structure that is given."]}, "run_times": {"this_property": ["r²SCAN single point with electric field gradients, 2 runs (8 atoms, spin-polarised): 35 s (1,372 k-points) and 54 s (2,916 k-points) on 16 vCPUs (AMD EPYC).", "r²SCAN single point (8 atoms, 640 k-points, spin-polarised): 58 s on 4 vCPUs (AMD EPYC).", "Together these used 28 vCPU-minutes."]}}